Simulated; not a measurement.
{"formula": "NaTbS2", "space_group": "R-3m", "property": "elastic stiffness", "method": {"name": "r²SCAN, from the stresses under strains of about 1% with the atoms relaxed, at 0 K", "program": "our DFT code", "known_error": "In our tests of r²SCAN on semiconductors and insulators without moments, the bulk modulus was typically 6% from the measured one (167 crystals), and the shear modulus 4%, mostly too high (57)."}, "notes": ["The constants are the independent ones, in Voigt's notation, with x along a and y in the plane of a and b.", "The first three moduli are a polycrystal's, as Hill's means of Reuss's and Voigt's bounds, and they give the sound speeds and the Debye temperature. The hydrostatic bulk modulus is a single crystal's, in the limit of zero pressure. The minimum conductivity is Cahill's estimate of what vibrations alone would carry in the same solid fully disordered, at high temperature, and isn't the crystal's.", "An elastically stable crystal can still have unstable vibrations.", "With 4f held in the core, any softening from those electrons' order or their response to a strain is left out. In our tests on 19 such crystals of trivalent lanthanides, eight of them elements, the bulk modulus was typically 4% from the measured one.", "The remaining notes are on the crystal's structure and ground state.", "Tb is calculated as trivalent, with its 4f electrons held in the core, so their moment and levels are left out. Its PAW file is pslibrary's, regenerated with an added f projector that was set by agreement with VASP.", "The gap in r²SCAN is usually too narrow, but the 4f levels that are left out, above all Pr's and Tb's, can really lie inside a wide gap, and make the real one narrower still."], "caution": "The crystal's structure or ground state is in some doubt; see the notes after the results.", "values": {"bulk_modulus_GPa": 49.3, "shear_modulus_GPa": 33.2, "young_modulus_GPa": 81.3, "poisson_ratio": 0.22, "elastically_stable": true, "elastic_constants_GPa": {"C11": 115, "C12": 29.3, "C13": 24.3, "C33": 70.3, "C44": 27.2, "C14": 4.3}, "density_g_per_cm3": 4.47, "hydrostatic_bulk_modulus_GPa": 47.8, "bulk_modulus_bounds_GPa": [47.8, 50.7], "shear_modulus_bounds_GPa": [32.1, 34.3], "universal_anisotropy_index": 0.4, "bulk_over_shear_modulus": 1.48, "young_moduli_along_x_y_z_GPa": [102, 102, 62.1], "linear_compressibilities_along_x_y_z_per_TPa": [5.13, 5.13, 10.7], "longitudinal_sound_speed_km_per_s": 4.57, "transverse_sound_speed_km_per_s": 2.72, "mean_sound_speed_km_per_s": 3.02, "debye_temperature_K": 316, "minimum_lattice_thermal_conductivity_W_per_m_K": 0.69}, "structure": {"cell": {"a": 3.99, "c": 19.867}, "sites": [["Na", "3a", 0, 0, 0], ["Tb", "3b", 0, 0, 0.5], ["S", "6c", 0, 0, 0.2431]], "relaxed_in": "r²SCAN", "starting_structure": "a calculated one from the Materials Project"}, "ground_state": {"method": "r²SCAN", "program": "our DFT code", "energy_above_hull_meV_per_atom": 0, "magnetic_order_without_4f_moments": "none"}, "notes_on_the_results": {"notes": ["The remaining notes are on the crystal's structure and ground state.", "Learned potentials relaxed some other structures of this formula and put them higher, and DFT didn't calculate them, so one may still be lower."]}, "run_times": {"this_property": ["Our DFT code, r²SCAN relaxation in a fixed cell for the elastic constants, 5 runs (4 atoms, 242 k-points): from 10 s (2 steps) to 17 s (3 steps) on 4 vCPUs (AMD EPYC), summing to 65 s."]}}